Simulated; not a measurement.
{"formula": "Sn2SeS3", "space_group": "Pmn2_1", "property": "effective masses", "method": {"name": "r²SCAN+rVV10 without spin–orbit coupling or phonons, as the bare bands' conductivity masses, averaged over each edge's carriers at 300 K", "program": "The DFT code and BoltzTraP2 26.3.1", "known_error": "In our tests against HSE06 with spin–orbit coupling, r²SCAN's mean masses were 8% off for the electrons of 12 semiconductors and 13% off for the holes of nine, which were mostly too light."}, "notes": ["The layers lie in the ab plane.", "A carrier's mass is the harmonic mean over directions.", "The distance to the next band is the least at one k-point, among the states within 0.1 eV of the edge.", "Coordinates of k are in the reciprocal axes of the conventional cell.", "The remaining notes are on the crystal's structure and ground state.", "The gap in r²SCAN+rVV10 is typically 20 to 30% too narrow, by our tests."], "values": {"electron_mass_mₑ": 0.42, "electron_masses_by_direction_mₑ": {"along a": 0.35, "along b": 0.37, "along c": 0.6}, "electron_mass_within_layers_mₑ": 0.36, "electron_density_of_states_mass_mₑ": 0.86, "effective_density_of_conduction_states_at_300_K_per_cm3": 2e+19, "conduction_bottom_at": "zone-boundary point k = (0.5, 0.5, 0)", "distance_to_the_next_conduction_band_eV": 0.0, "hole_mass_mₑ": 0.69, "hole_masses_by_direction_mₑ": {"along a": 0.26, "along c": 2.3, "along b": 14}, "hole_mass_within_layers_mₑ": 0.51, "hole_density_of_states_mass_mₑ": 2.0, "effective_density_of_valence_states_at_300_K_per_cm3": 7e+19, "valence_top_at": "zone-boundary point k = (0, 0.5, 0)", "distance_to_the_next_valence_band_eV": 0.03}, "structure": {"cell": {"a": 3.703, "b": 6.406, "c": 12.147}, "sites": [["Sn", "2a", 0, 0.0821, 0], ["Sn", "2a", 0, 0.4149, 0.4991], ["Se", "2a", 0, 0.4177, 0.1318], ["S", "2a", 0, 0.0842, 0.6188], ["S", "2a", 0, 0.7508, 0.8792], ["S", "2a", 0, 0.7502, 0.3798]], "relaxed_in": "r²SCAN+rVV10", "starting_structure": "a calculated one from the Open Quantum Materials Database"}, "ground_state": {"method": "r²SCAN+rVV10", "program": "dft", "energy_above_hull_meV_per_atom": 7, "magnetic_order": "none"}, "run_times": {"this_property": ["r²SCAN+rVV10 single point with band energies, 6 runs (12 atoms, 30 k-points): from 10 s (bands at 45 k-points) to 37 s (bands at 250 k-points) on 16 vCPUs (AMD EPYC), summing to 2.5 min.", "r²SCAN+rVV10 single point with band energies (12 atoms, 30 k-points, bands at 2 k-points): 15 s on 4 vCPUs (AMD EPYC).", "BoltzTraP2, band interpolation and Boltzmann transport (12 atoms, 9 bands, 767 irreducible k-points): 22 s on 4 vCPUs (AMD EPYC).", "Together these used 43 vCPU-minutes."]}}